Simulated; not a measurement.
{"material": "P-3m1 Zr₅Te₆(10-11) on Fm-3m Pt(100)", "family": "joints between two conductors", "design": {"substrate": "Pt", "film": "Zr5Te6", "fit": 1}, "method": "One abrupt interface between two stoichiometric slabs in vacuum, at 0 K, with the film strained to the substrate. Indices are on the axes of each space group's standard setting. Each crystal was relaxed beforehand in r²SCAN+rVV10 in VASP. The learned potential PET-MAD ranked its faces and endings, and with D3 chose the arrangement, and but for magnetic metals and some other magnets set the film's thinning and inner displacements and each slab's far face, which DFT holds as they are. r²SCAN+rVV10 in our DFT code (PAW, 480 eV, dipole correction) relaxed up to 6 Å on each side of the interface, and the same atoms of each slab alone, for up to three pairs of endings. The values are those of the pair with the highest work of separation less the cost of its two cuts, which is the potential's less what the bare slabs gain in DFT.", "check_against_measurements": {"summary": "The works were compared with published values for 30 pairs. The 6 pairs of solid elements, whose values rest on estimated surface energies, were 0.27 J/m² off (root mean square), but the 24 of a metal on a carbide, nitride or boride, mostly measured as liquid drops and then raised by 28% (the median by which the solid metals' calculated surface energies exceed their liquids' measured surface tensions), were 1.3 J/m² too high on average, and their differences hardly beat predicting none (1.15 against 1.26 J/m²). The work functions of 41 faces, nearly all of elements, were 0.31 eV off, and 0.11 eV too low on average. Works between other compounds, and the distance, are unchecked. About a fifth of the library was added after this comparison: most of its magnets, ordered alloys and semimetals, every crystal of over 24 atoms, and those with Pr, Nd or a noble gas.", "properties": {"work of separation": {"bar": "missed, with an error in a change of 1.18 J/m², against a bar of 0.45 and 1.44 for predicting no change", "least_change_taken_as_resolved": "1.45 J/m²"}, "contact potential": {"bar": "missed, with an error in a change of 0.41 eV, against a bar of 0.30 and 0.82 for predicting no change", "least_change_taken_as_resolved": "0.45 eV"}}}, "warnings": ["Only those faces of Zr₅Te₆ that have small cells were tried, so it may have one of lower energy.", "Nothing tests how far the two crystals would react in time, or whether this interface could be grown. Other faces, endings or oxygen contents can give very different values."], "caution": "Some of these results are doubtful; see the notes after them.", "substrate": {"formula": "Pt", "space_group": "Fm-3m", "lattice_lengths_A": [3.935, 3.935, 3.935], "face": "(100)", "cells_in_the_ending": 1, "outer_planes_before_relaxing": "Pt, Pt at 2.0 Å", "bare_work_function_eV": 5.81}, "film": {"formula": "Zr5Te6", "space_group": "P-3m1", "lattice_lengths_A": [11.77, 11.77, 7.124], "face": "(10-11)", "cells_in_the_ending": 1, "outer_planes_before_relaxing": "ZrTe₂, Te at 0.4 Å, Zr₂ at 1.4 Å, Te₅ at 1.9 Å (the cut goes through a plane of Zr₂Te₄, and leaves it partly filled, with ZrTe₂)", "on_the_relaxed_bare_face": "each element's outermost atom lies at a depth of 0.0 Å for Te and 0.8 Å for Zr", "note": "The lattice lengths are the unstrained crystal's, and the bare levels the strained film's.", "bare_work_function_eV": 4.05}, "fit": "1 cell of Zr₅Te₆(10-11) on 19 of Pt(100), with [1-210] along [03-5], in 147.1 Å² and 180 atoms; the film is strained by +3.4% and −2.8% in the plane and +0.5% along its normal", "values": {"work_of_separation_J_per_m2": 3.0, "shortest_distance_across_A": 2.57, "contact_potential_eV": -1.76}, "standard_errors": {}, "definitions": {"work_of_separation_J_per_m2": "The energy to part the interface into two relaxed slabs, with the film still strained.", "shortest_distance_across_A": "The shortest distance between an atom of the substrate and one of the film.", "contact_potential_eV": "The film's work function less the substrate's, on the bare faces that join."}, "search": ["the learned potential PET-MAD, with D3's dispersion, relaxed 32 placings, and has a work of separation of 2.90 J/m² for this one", "Zr₅Te₆ ends, before relaxing and in one cell of its face, in ZrTe₂, Te at 0.4 Å, Zr₂ at 1.4 Å, Te₅ at 1.9 Å (the cut goes through a plane of Zr₂Te₄, and leaves it partly filled, with ZrTe₂)"], "other_endings": [], "bonding": "shortest distance across 2.57 Å (Te–Pt, the film's atom first); contacts within 1.17 times their covalent radii and 0.7 Å of both atoms' shortest: Te–Pt 8.8 per nm² at 2.57–3.13 Å, Zr–Pt 16.3 per nm² at 2.57–2.89 Å", "structure": {"cell_A": [[2.783, 11.131, 0.0], [-11.131, 8.348, 0.0], [0.0, 0.0, 38.4]], "symbols": "Pt Pt Pt Pt Pt Pt Pt Pt Pt Pt Pt Pt Pt Pt Pt Pt Pt Pt Pt Pt Pt Pt Pt Pt Pt Pt Pt Pt Pt Pt Pt Pt Pt Pt Pt Pt Pt Pt Pt Pt Pt Pt Pt Pt Pt Pt Pt Pt Pt Pt Pt Pt Pt Pt Pt Pt Pt Pt Pt Pt Pt Pt Pt Pt Pt Pt Pt Pt Pt Pt Pt Pt Pt Pt Pt Pt Pt Pt Pt Pt Pt Pt Pt Pt Pt Pt Pt Pt Pt Pt Pt Pt Pt Pt Pt Pt Pt Pt Pt Pt Pt Pt Pt Pt Pt Pt Pt Pt Pt Pt Pt Pt Pt Pt Te Te Zr Te Zr Zr Te Te Te Te Te Zr Zr Zr Te Zr Zr Zr Te Zr Zr Zr Te Te Te Te Te Zr Zr Te Te Te Zr Zr Te Te Te Zr Zr Te Te Te Te Te Zr Zr Zr Te Zr Zr Zr Te Zr Zr Zr Te Te Te Te Te Zr Zr Te Zr Te Te", "substrate_atoms": 114, "positions_from_the_learned_potential_A": [[-6.96, 9.74, 7.68], [-8.35, 8.35, 9.6], [-6.96, 9.74, 11.56], [-8.31, 8.34, 13.5], [-6.93, 9.72, 15.52], [-8.24, 8.34, 17.71], [-6.96, 12.52, 7.68], [-8.35, 11.13, 9.6], [-6.96, 12.52, 11.56], [-8.34, 11.13, 13.52], [-6.98, 12.49, 15.52], [-8.33, 11.1, 17.62], [-6.96, 15.31, 7.68], [-8.35, 13.91, 9.6], [-6.96, 15.31, 11.56], [-8.37, 13.89, 13.51], [-6.96, 15.27, 15.43], [-8.32, 13.82, 17.49], [-6.96, 18.09, 7.68], [-8.35, 16.7, 9.6], [-6.96, 18.09, 11.56], [-8.36, 16.69, 13.49], [-6.89, 18.1, 15.4], [-8.28, 16.74, 17.36], [-4.17, 6.96, 7.68], [-5.57, 5.57, 9.6], [-4.18, 6.96, 11.56], [-5.54, 5.56, 13.52], [-4.15, 7.0, 15.54], [-5.57, 5.58, 17.42], [-4.17, 9.74, 7.68], [-5.57, 8.35, 9.6], [-4.18, 9.74, 11.56], [-5.52, 8.38, 13.52], [-4.15, 9.74, 15.56], [-5.5, 8.33, 17.66], [-4.17, 12.52, 7.68], [-5.57, 11.13, 9.6], [-4.18, 12.52, 11.56], [-5.56, 11.13, 13.54], [-4.16, 12.51, 15.47], [-5.56, 11.12, 17.54], [-4.17, 15.31, 7.68], [-5.57, 13.91, 9.6], [-4.18, 15.31, 11.56], [-5.57, 13.9, 13.53], [-4.16, 15.26, 15.5], [-5.59, 13.81, 17.55], [-6.96, 6.96, 7.68], [-5.57, 16.7, 9.6], [-6.96, 6.96, 11.56], [-5.54, 16.68, 13.51], [-6.89, 7.0, 15.45], [-5.53, 16.74, 17.4], [-1.39, 4.18, 7.68], [-2.78, 2.78, 9.6], [-1.39, 4.17, 11.56], [-2.79, 2.79, 13.52], [-1.45, 4.2, 15.48], [-2.91, 2.87, 17.5], [-1.39, 6.96, 7.68], [-2.78, 5.57, 9.6], [-1.39, 6.96, 11.56], [-2.79, 5.6, 13.52], [-1.44, 7.02, 15.6], [-2.87, 5.68, 17.71], [-1.39, 9.74, 7.68], [-2.78, 8.35, 9.6], [-1.39, 9.74, 11.56], [-2.78, 8.36, 13.57], [-1.37, 9.74, 15.57], [-2.72, 8.44, 17.74], [-1.39, 12.52, 7.68], [-2.78, 11.13, 9.6], [-1.39, 12.52, 11.56], [-2.78, 11.11, 13.52], [-1.45, 12.56, 15.51], [-2.78, 11.18, 17.58], [-4.17, 4.18, 7.68], [-2.78, 13.91, 9.6], [-4.18, 4.17, 11.56], [-2.78, 13.91, 13.51], [-4.17, 4.19, 15.51], [-2.87, 13.95, 17.72], [-9.74, 9.74, 7.68], [2.78, 11.13, 9.6], [-9.74, 9.74, 11.56], [-11.13, 8.36, 13.51], [-9.66, 9.75, 15.44], [-10.9, 8.28, 17.32], [-9.74, 12.52, 7.68], [-0.0, 2.78, 9.6], [-9.74, 12.52, 11.56], [-0.01, 2.8, 13.49], [-9.78, 12.51, 15.47], [0.08, 2.8, 17.45], [1.39, 6.96, 7.68], [-0.0, 5.57, 9.6], [1.39, 6.96, 11.56], [-0.04, 5.6, 13.54], [1.37, 6.96, 15.47], [-0.16, 5.48, 17.43], [1.39, 9.74, 7.68], [-0.0, 8.35, 9.6], [1.39, 9.74, 11.56], [-0.02, 8.35, 13.53], [1.37, 9.74, 15.45], [0.08, 8.37, 17.72], [-1.39, 1.39, 7.68], [-0.0, 11.13, 9.6], [-1.39, 1.39, 11.56], [-0.03, 11.14, 13.53], [-1.38, 1.42, 15.43], [-0.04, 11.16, 17.43], [-7.69, 6.88, 30.72], [-0.42, 12.46, 30.3], [-5.03, 6.21, 29.92], [-2.4, 5.27, 30.33], [-1.15, 2.97, 29.13], [1.09, 10.54, 28.93], [-9.6, 12.84, 28.9], [-8.41, 16.46, 28.82], [-10.32, 9.13, 28.86], [-2.97, 15.02, 28.58], [-3.98, 11.51, 28.57], [-7.52, 8.43, 28.2], [-6.98, 11.95, 28.11], [-5.54, 16.46, 28.32], [-4.51, 7.96, 27.92], [-1.33, 12.87, 27.38], [-3.3, 5.14, 27.5], [-2.12, 9.71, 27.35], [-0.84, 7.0, 26.99], [-9.62, 10.98, 26.65], [-7.71, 18.29, 26.64], [-9.16, 14.62, 26.52], [0.38, 10.72, 26.28], [-1.57, 3.13, 26.39], [-6.15, 14.12, 26.48], [-6.85, 10.2, 25.95], [-7.67, 6.69, 25.96], [-4.29, 11.92, 25.71], [-3.47, 15.16, 25.71], [-4.05, 5.74, 24.71], [-3.07, 9.39, 24.69], [-10.52, 9.14, 24.5], [-1.09, 5.39, 24.48], [-0.25, 8.46, 24.53], [-1.96, 13.06, 24.51], [-8.45, 16.49, 24.43], [-9.38, 12.77, 24.41], [-8.21, 10.32, 23.16], [-9.03, 7.03, 23.29], [-5.48, 11.84, 22.69], [-4.7, 15.64, 23.19], [-6.59, 8.15, 22.13], [-1.6, 3.34, 22.33], [0.2, 10.51, 22.34], [-3.59, 7.55, 22.54], [-2.74, 11.08, 22.45], [-4.77, 4.02, 22.3], [-0.85, 7.07, 22.07], [-0.08, 0.79, 21.78], [0.89, 4.87, 21.77], [1.85, 8.27, 21.62], [-7.57, 14.26, 21.75], [-6.8, 9.89, 19.45], [-6.86, 6.68, 19.42], [-4.29, 12.28, 19.54], [-7.04, 18.08, 20.51], [-9.31, 10.9, 20.47], [-1.6, 12.85, 20.47], [-3.83, 9.39, 20.28], [-3.89, 5.82, 20.23], [-1.15, 9.95, 19.45], [-1.46, 4.07, 19.33], [1.21, 6.52, 19.32], [-6.94, 15.37, 19.19], [-1.16, 1.11, 19.11], [-4.07, 15.05, 19.99]], "relaxed_positions_A": [[-6.96, 9.74, 7.68], [-8.35, 8.35, 9.6], [-6.96, 9.74, 11.56], [-8.31, 8.35, 13.47], [-6.94, 9.73, 15.5], [-8.27, 8.34, 17.67], [-6.96, 12.52, 7.68], [-8.35, 11.13, 9.6], [-6.96, 12.52, 11.56], [-8.33, 11.13, 13.5], [-7.0, 12.5, 15.51], [-8.33, 11.11, 17.65], [-6.96, 15.31, 7.68], [-8.35, 13.91, 9.6], [-6.96, 15.31, 11.56], [-8.37, 13.89, 13.49], [-6.96, 15.27, 15.4], [-8.35, 13.83, 17.49], [-6.96, 18.09, 7.68], [-8.35, 16.7, 9.6], [-6.96, 18.09, 11.56], [-8.36, 16.69, 13.48], [-6.91, 18.12, 15.38], [-8.31, 16.74, 17.31], [-4.17, 6.96, 7.68], [-5.57, 5.57, 9.6], [-4.18, 6.96, 11.56], [-5.54, 5.57, 13.52], [-4.16, 6.98, 15.52], [-5.6, 5.59, 17.42], [-4.17, 9.74, 7.68], [-5.57, 8.35, 9.6], [-4.18, 9.74, 11.56], [-5.53, 8.37, 13.51], [-4.17, 9.73, 15.53], [-5.52, 8.35, 17.64], [-4.17, 12.52, 7.68], [-5.57, 11.13, 9.6], [-4.18, 12.52, 11.56], [-5.56, 11.13, 13.53], [-4.18, 12.52, 15.47], [-5.58, 11.14, 17.52], [-4.17, 15.31, 7.68], [-5.57, 13.91, 9.6], [-4.18, 15.31, 11.56], [-5.58, 13.89, 13.51], [-4.17, 15.27, 15.45], [-5.62, 13.86, 17.52], [-6.96, 6.96, 7.68], [-5.57, 16.7, 9.6], [-6.96, 6.96, 11.56], [-5.54, 16.68, 13.49], [-6.92, 7.0, 15.43], [-5.57, 16.73, 17.34], [-1.39, 4.18, 7.68], [-2.78, 2.78, 9.6], [-1.39, 4.17, 11.56], [-2.79, 2.8, 13.5], [-1.45, 4.2, 15.45], [-2.91, 2.87, 17.48], [-1.39, 6.96, 7.68], [-2.78, 5.57, 9.6], [-1.39, 6.96, 11.56], [-2.79, 5.59, 13.51], [-1.46, 7.0, 15.55], [-2.9, 5.7, 17.71], [-1.39, 9.74, 7.68], [-2.78, 8.35, 9.6], [-1.39, 9.74, 11.56], [-2.78, 8.36, 13.54], [-1.4, 9.73, 15.53], [-2.76, 8.46, 17.7], [-1.39, 12.52, 7.68], [-2.78, 11.13, 9.6], [-1.39, 12.52, 11.56], [-2.79, 11.12, 13.51], [-1.45, 12.57, 15.47], [-2.81, 11.2, 17.53], [-4.17, 4.18, 7.68], [-2.78, 13.91, 9.6], [-4.18, 4.17, 11.56], [-2.78, 13.92, 13.49], [-4.19, 4.18, 15.5], [-2.88, 13.97, 17.67], [-9.74, 9.74, 7.68], [2.78, 11.13, 9.6], [-9.74, 9.74, 11.56], [-11.13, 8.36, 13.49], [-9.65, 9.76, 15.43], [-10.95, 8.29, 17.29], [-9.74, 12.52, 7.68], [-0.0, 2.78, 9.6], [-9.74, 12.52, 11.56], [-0.0, 2.8, 13.48], [-9.76, 12.5, 15.45], [0.08, 2.79, 17.41], [1.39, 6.96, 7.68], [-0.0, 5.57, 9.6], [1.39, 6.96, 11.56], [-0.03, 5.58, 13.52], [1.35, 6.94, 15.44], [-0.14, 5.49, 17.4], [1.39, 9.74, 7.68], [-0.0, 8.35, 9.6], [1.39, 9.74, 11.56], [-0.03, 8.34, 13.51], [1.36, 9.73, 15.41], [0.06, 8.37, 17.63], [-1.39, 1.39, 7.68], [-0.0, 11.13, 9.6], [-1.39, 1.39, 11.56], [-0.04, 11.14, 13.51], [-1.39, 1.42, 15.4], [-0.05, 11.17, 17.39], [-7.69, 6.88, 30.75], [-0.42, 12.46, 30.34], [-5.03, 6.2, 29.95], [-2.4, 5.27, 30.37], [-1.15, 2.97, 29.16], [1.09, 10.54, 28.97], [-9.6, 12.83, 28.94], [-8.41, 16.46, 28.86], [-10.32, 9.13, 28.9], [-2.97, 15.02, 28.61], [-3.98, 11.5, 28.6], [-7.52, 8.42, 28.24], [-6.98, 11.95, 28.15], [-5.54, 16.46, 28.36], [-4.51, 7.96, 27.96], [-1.33, 12.87, 27.41], [-3.3, 5.14, 27.54], [-2.12, 9.71, 27.39], [-0.84, 6.99, 27.03], [-9.62, 10.97, 26.69], [-7.71, 18.29, 26.68], [-9.16, 14.62, 26.55], [0.38, 10.71, 26.32], [-1.57, 3.13, 26.43], [-6.15, 14.12, 26.51], [-6.85, 10.2, 25.99], [-7.67, 6.68, 25.99], [-4.29, 11.92, 25.75], [-3.47, 15.16, 25.75], [-4.05, 5.74, 24.75], [-3.07, 9.39, 24.73], [-10.52, 9.14, 24.53], [-1.09, 5.38, 24.52], [-0.25, 8.46, 24.57], [-1.96, 13.06, 24.55], [-8.46, 16.49, 24.5], [-9.38, 12.76, 24.46], [-8.21, 10.31, 23.15], [-9.05, 7.04, 23.3], [-5.48, 11.79, 22.67], [-4.69, 15.66, 23.19], [-6.59, 8.14, 22.08], [-1.62, 3.34, 22.35], [0.21, 10.5, 22.33], [-3.57, 7.52, 22.59], [-2.71, 11.08, 22.51], [-4.76, 4.02, 22.35], [-0.81, 7.04, 22.12], [-0.07, 0.84, 21.81], [0.9, 4.78, 21.8], [1.93, 8.3, 21.73], [-7.6, 14.26, 21.81], [-6.76, 9.85, 19.43], [-6.93, 6.66, 19.35], [-4.23, 12.24, 19.47], [-7.06, 18.11, 20.52], [-9.29, 10.89, 20.42], [-1.59, 12.86, 20.56], [-3.81, 9.38, 20.37], [-3.91, 5.82, 20.27], [-1.15, 9.95, 19.37], [-1.42, 4.12, 19.27], [1.18, 6.65, 19.31], [-6.99, 15.41, 19.21], [-1.21, 1.15, 19.08], [-4.12, 15.01, 20.0]], "largest_force_eV_per_A": 0.036}, "notes_on_the_results": {"warnings": ["The joined cell has rearranged, moving an atom of Zr in Zr₅Te₆ by 2.1 Å, and another search could end elsewhere.", "In the joined cell, through much of the slab of Zr₅Te₆, some distances between neighbours have changed by about 0.3 Å beyond any strain, so it may no longer have the structure that is named."]}, "run_times": ["structure search with the learned potential PET-MAD and D3 (180 atoms): 396 s on 16 vCPUs (AMD EPYC).", "r²SCAN+rVV10 relaxation of a slab in our DFT code, 3 runs (66 to 180 atoms): 145 to 1,294 s each on 16 vCPUs (Intel Xeon).", "r²SCAN+rVV10 single point of a slab in our DFT code (180 atoms): 629 s on 60 vCPUs (Intel Xeon).", "r²SCAN+rVV10 single point of a slab in our DFT code, 2 runs (66 to 114 atoms): 141 to 645 s each on 16 vCPUs (Intel Xeon)."]}